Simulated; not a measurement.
{"formula": "MgHgZn2S4", "space_group": "I-42m", "property": "point defect", "of": {"defect": "N on S's site"}, "method": {"name": "DD-RSH-CAM supercell at one k-point, with the atoms held where r²SCAN left them after a search in PBEsol, and corrected for its size", "program": "VASP 6.6.1, with our DFT code for the band gap and the permittivities, and pydefect 0.10.1 for the correction", "known_error": "Four deep acceptors' levels were 0.4 to 1.2 eV deeper than measured."}, "notes": ["The remaining notes are on the crystal's structure and ground state.", "The gap in r²SCAN is typically 20 to 30% too narrow, by our tests."], "caution": "Some of these results are doubtful; see the notes after them.", "structure": {"cell": {"a": 5.544, "c": 11.337}, "sites": [["Mg", "2a", 0, 0, 0], ["Hg", "2b", 0, 0, 0.5], ["Zn", "4d", 0, 0.5, 0.25], ["S", "8i", 0.2406, 0.2406, 0.1358]], "relaxed_in": "r²SCAN", "starting_structure": "a calculated one from the Alexandria database"}, "values": {"host_band_gap_eV": 3.3, "stable_charges": [3, 1, -1], "transition_levels": [{"charges": "+3/+1", "above_valence_band_eV": 0.79, "below_conduction_band_eV": 2.51}, {"charges": "+1/-1", "above_valence_band_eV": 1.12, "below_conduction_band_eV": 2.18}]}, "ground_state": {"method": "r²SCAN", "program": "our DFT code", "energy_above_hull_meV_per_atom": 31, "magnetic_order": "none"}, "notes_on_the_results": {"notes": ["Charges from +3 to −1 were calculated, in a supercell of 48 atoms whose images lie 10.4 Å apart. There, at one mean-value k-point, away from Γ, VASP relaxed 20 defect structures with PBEsol, and then, with r²SCAN, the best at each charge that the defect held. A relaxation stops, often at its first step in the second functional, once it is predicted to gain under 4 meV more in the first or 8 meV in the second, and that gain is counted. One that runs out of steps may have up to 50 meV left. The size correction (after Kumagai and Oba) uses a static permittivity of 9.9.", "VASP then ran DD-RSH-CAM on six of the defect's structures and on the perfect cell, with the atoms held. Those are the states that were stable in r²SCAN or might become so, and the hybrid hasn't tested any other charge. The valence-band top is the perfect cell's highest level, moved by r²SCAN's step from its k-point to the true top, and the gap of 3.3 eV is DD-RSH-CAM's by our DFT code. These values leave out spin–orbit coupling, which hardly changes the ground state's gap. DD-RSH-CAM's share of exact exchange falls from 100% at short range to 18% at long range, which is the inverse of the crystal's electronic permittivity, and is half way between at 0.4 Å.", "As the Fermi level rises through the gap, the defect's charge goes from +3 to +1, then −1. (+3/+1) lies 0.79 eV above the valence-band top and 2.51 eV below the conduction-band bottom. It takes more than one electron at once (negative U), and there the charge +2 lies 0.19 eV higher. (+1/−1) lies 1.12 eV above the valence-band top and 2.18 eV below the conduction-band bottom. It takes more than one electron at once (negative U), and there the charge 0 lies 0.19 eV higher.", "Counting from the valence-band top, the study from r²SCAN's energies, in HSE06's gap of 2.7 eV, has (+3/+1) at 0.35 eV; (+1/−1) at 0.59 eV. That puts (+3/+1) 2.33 eV and (+1/−1) 2.09 eV below HSE06's conduction-band bottom.", "At a charge of −1, it has 2 Zn at 1.97 Å, 1 Mg at 2.02 Å and 1 Hg at 2.19 Å, where S had 2 Zn at 2.35 Å, 1 Mg at 2.44 Å and 1 Hg at 2.55 Å. At a charge of +1, it has 1 S at 1.80 Å, 2 Zn at 2.05 Å and 1 Mg at 2.09 Å, where S had 2 Zn at 2.35 Å, 1 Mg at 2.44 Å and 1 Hg at 2.55 Å (of which 1 Hg is now 4.15 Å away), and lies 1.0 Å off the site, and one S atom has moved 1.0 Å towards the defect's site. At a charge of +3, with two unpaired electrons and 69% of the atoms' spin on one N, it has 1 S at 1.54 Å and 1 Mg at 1.97 Å, where S had 2 Zn at 2.35 Å, 1 Mg at 2.44 Å and 1 Hg at 2.55 Å (of which 1 Hg is now 5.19 Å away and 2 Zn are now 4.06 Å away), and lies 2.5 Å off the site.", "At a charge of 0, DD-RSH-CAM leaves a force of 0.8 eV/Å, net of any in the perfect cell, on an atom of a localised state that misses being stable by 0.19 eV, so that state might gain up to some tenths of an eV by relaxing.", "Each charge's spin was chosen at a k-point that splits degenerate levels, and in PBEsol unless another came close there, so a higher one may be the true one. At a charge of +3 it has moved so far that it is really an interstitial beside a vacancy. Only the nearest neighbours are listed, so longer bonds may be left out."]}, "run_times": {"this_property": ["Our DFT code, r²SCAN DFPT permittivity and Born charges with their ground state (8 atoms, 5×5×5 k-mesh, further k-points of its own for the field's response): 11 s on 16 vCPUs (AMD EPYC).", "Our DFT code, RPA@r²SCAN dielectric matrix at one q-point with its ground state (8 atoms, 4 k-points, 727 empty bands, 150 eV screening cutoff): 13 s on 16 vCPUs (AMD EPYC).", "Our DFT code, DD-RSH-CAM single point (8 atoms, 75 k-points): 35 s on 16 vCPUs (AMD EPYC).", "Our DFT code, r²SCAN single point (8 atoms, 75 k-points): 6 s on 4 vCPUs (AMD EPYC).", "Our DFT code, HSE06 single point (8 atoms, 75 k-points): 24 s on 16 vCPUs (AMD EPYC).", "Our DFT code, r²SCAN single point with band energies (8 atoms, 147 k-points, bands at 4 k-points): 8 s on 4 vCPUs (AMD EPYC).", "Our DFT code, r²SCAN DFPT Γ-point phonons, permittivity and Born charges with their ground state (8 atoms, 5×5×5 k-mesh, further k-points of its own for the field's response): 35 s on 16 vCPUs (AMD EPYC).", "pydefect, finite-size charge corrections, 32 runs: 2 to 3 s each on 4 vCPUs, summing to 78 s.", "Its runs, timed or not, include those on the perfect crystal, and the semilocal search for the defect's structures."]}}